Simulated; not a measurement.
{"material": "amorphous Fe₇₆B₁₄Zr₁₀", "nominal_atomic_percent": {"B": 14.0, "Fe": 76.0, "Zr": 10.0}, "how_its_cells_were_made": "The learned potential PET-OMat-S 1.0 cooled 4 melts of about 100 atoms (starting temperature 2600 to 3300 K) at 73 to 91 K/ps, with its pressure corrected to DFT's, to 45% of their starting temperature, and then to 300 K in a few ps. VASP, in r²SCAN at one k-point, with collinear spin from a ferromagnetic start, then relaxed each glass's atoms and volume at 0 K. So fast a quench leaves more disorder than a real glass has, and the composition may really crystallise or unmix.", "cell": "Number 2 of 4. One cell's values scatter about the glass's.", "atoms_in_the_cell": {"B": 14, "Fe": 76, "Zr": 10}, "structure": {"method": "A learned potential's quench, relaxed in r²SCAN by VASP.", "cubic_cell_side_angstrom": 10.633, "positions_angstrom": {"B": [[4.37, 7.25, 10.58], [10.06, 6.8, 8.7], [4.71, 5.32, 7.7], [8.32, 9.8, 9.1], [10.02, 2.86, 6.74], [5.18, 9.53, 4.01], [8.38, 0.43, 4.39], [2.33, 8.92, 1.99], [0.8, 1.02, 4.39], [0.73, 9.9, 7.21], [0.7, 3.86, 9.48], [10.18, 8.23, 5.41], [1.76, 1.49, 1.18], [4.77, 9.97, 8.34]], "Fe": [[9.9, 0.1, 2.98], [5.96, 6.97, 7.03], [9.64, 8.81, 7.49], [1.73, 1.76, 9.44], [3.7, 3.83, 4.32], [6.75, 10.05, 5.32], [4.23, 1.23, 9.23], [3.83, 6.78, 5.72], [10.21, 4.2, 2.74], [3.72, 1.6, 0.8], [8.4, 1.11, 10.17], [1.83, 6.96, 2.48], [10.11, 2.25, 8.78], [7.14, 6.37, 3.47], [2.24, 10.48, 5.33], [3.01, 4.72, 6.59], [0.94, 8.24, 8.78], [4.36, 9.46, 6.26], [6.08, 0.43, 0.82], [9.36, 8.18, 10.05], [1.35, 3.07, 4.96], [0.12, 8.8, 1.4], [9.54, 3.45, 0.13], [8.06, 5.72, 10.12], [6.91, 5.01, 8.05], [8.04, 3.36, 6.47], [1.58, 3.44, 0.83], [2.0, 10.29, 0.11], [1.92, 4.58, 2.92], [1.65, 0.02, 2.61], [10.31, 6.64, 6.61], [8.34, 7.35, 1.42], [2.81, 1.92, 3.3], [1.17, 3.53, 7.51], [5.97, 6.11, 1.26], [6.72, 0.05, 3.08], [5.41, 3.19, 8.09], [4.64, 0.77, 4.65], [4.1, 10.35, 2.4], [4.25, 9.58, 10.5], [2.27, 7.87, 0.1], [4.02, 3.85, 1.76], [5.87, 7.79, 4.79], [3.17, 5.79, 0.8], [5.31, 5.7, 9.63], [0.83, 8.73, 3.81], [10.26, 4.54, 5.54], [8.11, 5.77, 5.96], [8.13, 7.07, 8.04], [9.59, 4.7, 8.2], [5.92, 1.23, 6.86], [5.29, 2.0, 2.68], [2.54, 10.23, 8.18], [10.48, 10.46, 9.17], [8.12, 8.1, 5.74], [6.59, 9.2, 7.5], [10.15, 10.19, 5.32], [8.39, 9.85, 1.01], [0.7, 1.24, 6.73], [10.5, 0.96, 0.66], [8.21, 4.17, 4.13], [6.29, 8.52, 2.32], [4.11, 7.89, 1.78], [1.28, 5.83, 8.15], [6.92, 1.99, 4.71], [4.19, 6.02, 3.31], [0.47, 2.19, 2.68], [1.71, 6.03, 4.9], [7.77, 2.88, 8.74], [6.44, 0.42, 9.1], [3.33, 8.56, 4.05], [8.49, 8.91, 3.5], [1.58, 8.22, 6.21], [8.18, 4.91, 1.71], [6.13, 4.19, 2.9], [9.63, 2.12, 4.75]], "Zr": [[0.23, 5.91, 0.32], [3.64, 7.59, 8.32], [3.23, 4.05, 9.38], [8.23, 2.08, 2.21], [5.77, 4.55, 5.56], [8.53, 0.71, 7.07], [9.86, 6.56, 3.61], [3.32, 1.97, 6.76], [6.18, 3.27, 0.12], [6.53, 8.27, 10.06]]}}, "density": {"method": "The volume that VASP's r²SCAN gave after the learned potential's quench.", "known_error": "Against 31 measured amorphous metals it was 3% high on average, and its root-mean-square error in a change was 9%.", "g_per_cm3": 7.33}}